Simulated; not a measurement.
{"formula": "LaCeSi3", "space_group": "Cmcm", "property": "electric field gradients and quadrupole couplings", "method": {"name": "r²SCAN", "program": "dft", "known_error": "In our tests on 74 crystals, none a known magnet or with a U, 83 quadrupole couplings lay typically 10% from the measured ones, but small ones can be far off, and in four salts with nearly degenerate d orbitals Fe's Mössbauer splittings were mostly 1.6 to 3 times too large."}, "notes": ["The gradients are for atoms at rest. Vzz is the tensor's principal value of largest size. A coupling is the size of eQVzz/h, for the isotope's tabulated quadrupole moment Q (Stone, IAEA, INDC(NDS)-0833, 2021). A site's number counts its element's sites in the structure's order.", "Spin–orbit coupling is left out, which can move the gradients at and beside Ce. In our tests it moved some heavy elements' by next to nothing, and Bi's in Bi₂Se₃ by over half.", "The gradients are those of the magnetic state, whose order, uneven filling of the orbitals or slight distortion can give a site a gradient or an asymmetry that the structure's symmetry forbids. Where it makes a site's atoms differ, the largest is given. An NQR line leaves out the hyperfine field of that order, which would split it.", "The remaining notes are on the crystal's structure and ground state.", "r²SCAN leaves the 4f electron of trivalent Ce at the Fermi level, which can make an insulator a metal. A partly filled 4f shell has several states in r²SCAN, and a calculation can end in one that is up to 0.1 eV per atom above the lowest.", "r²SCAN can give a metal moments that are too large, or that the real one lacks, and can choose the wrong order."], "caution": "Some of these results are doubtful; see the notes after them.", "values": {"sites": {"La": {"Vzz_1e21_V_per_m2": -1.73, "asymmetry": 0.4, "Vzz_axis": "along c", "isotope": "139La", "quadrupole_coupling_size_MHz": 8.63, "highest_NQR_line_MHz": 1.82}, "Ce": {"Vzz_1e21_V_per_m2": null}, "Si1": {"Vzz_1e21_V_per_m2": -3.86, "asymmetry": 0.18}, "Si2": {"Vzz_1e21_V_per_m2": -3.05, "asymmetry": 0.13}, "Si3": {"Vzz_1e21_V_per_m2": -3.25, "asymmetry": 0.02}}}, "structure": {"cell": {"a": 4.474, "b": 25.102, "c": 4.026}, "sites": [["La", "4c", 0, 0.0691, 0.25], ["Ce", "4c", 0, 0.7987, 0.25], ["Si", "4c", 0, 0.3806, 0.25], ["Si", "4c", 0, 0.4754, 0.25], ["Si", "4c", 0, 0.6748, 0.25]], "relaxed_in": "r²SCAN", "starting_structure": "a calculated one from the Alexandria database"}, "ground_state": {"method": "r²SCAN", "program": "dft", "energy_above_hull_meV_per_atom": 16, "magnetic_order": "antiferromagnetic"}, "notes_on_the_results": {"notes": ["In 10²¹ V/m², Vzz comes out as +3.26 (asymmetry 0.38) at Ce. That isn't given as a value, since the f shell may be partly filled, and this calculation can't be relied on for which of its orbitals are filled.", "At Si1, Si2 and Si3, a coarser mesh of k-points may change the gradient by up to a quarter, or by 0.04 × 10²¹ V/m² where it is small."]}, "run_times": {"this_property": ["r²SCAN single point with electric field gradients, 2 runs (20 atoms, spin-polarised): 92 s (240 k-points) and 5.9 min (450 k-points) on 16 vCPUs."]}}